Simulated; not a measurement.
{"conductor": "Cu (fcc)", "boundary": "Σ5 (310)[001] symmetric tilt boundary", "disorientation_deg": 36.9, "guest": "P", "series": ["The resistance that guests add to the Σ5 (310)[001] symmetric tilt boundary of Cu (fcc)", "The resistance that P adds to conductors' grain boundaries"], "method": "Landauer transmission at zero bias between two semi-infinite perfect crystals, from plane-wave PAW DFT in our DFT code, in r²SCAN, PBEsol and LAK (the meta-GGA of Lebeda, Aschebrock and Kümmel), all on one structure. The junction's potential comes from a slab of 84 atoms, with about 15 Å or more of each crystal, k-points that span 38 Å or more, a Gaussian smearing of 0.1 eV and no search for lower electronic states. Each crystal's potential comes from a bulk run of its own. The plane waves fade out smoothly around 450 eV in r²SCAN, 360 eV in PBEsol and 570 eV in LAK. The conductance per area, G, is averaged over the electrons' energies at 300 K, with the atoms at rest, and is summed over 1,217 inequivalent k-points in r²SCAN, which the program refined. With G₁ and G₂ the perfect crystals' ballistic conductances, the specific resistance is 1/G − (1/G₁ + 1/G₂)/2, a formula that takes the arriving electrons' directions to be randomised. 1 fΩ m² is 10⁻¹⁵ Ω m². Those sizes and methods are of the cell with 4.95 guests per nm². The clean boundary has the same cutoffs, in its own repeat.", "structure_found_by": "The clean boundary is flat, ordered and at 0 K. 1,189 trials on interatomic potentials, ranked by the learned potential PET-MAD, proposed its forms. r²SCAN relaxed the best in a periodic bicrystal, whose boundaries are about 12 Å apart, and this is the lowest that ended soundly, or the simplest that ties with it. It was then set between two perfect crystals at r²SCAN's lattice, which were held at the offset of that bicrystal's grains, and r²SCAN relaxed the 17 Å between them again, in a slab with about 7 Å or more of each. At 1.24 guests per nm², a learned potential proposed the guest's sites, r²SCAN relaxed 7 of them, and the lowest sound one was taken. Each denser cell starts from that site in a smaller repeat, with no new search, so it needn't be the lowest form at its coverage, and whether it would form wasn't calculated. Every cell was relaxed as a bicrystal with guests at one of its two boundaries, whose grains could part and slide, and then between perfect crystals as the clean one was. The guests are an ordered array, and not a random one. The dilute guest had no moment over 0.1 μB, so no cell has spin.", "tests": "On 15 ordered grain boundaries in 11 conductors, 25 Å of each crystal in the slab changed the resistance by at most 0.5%. Relaxing a region about 10 Å thicker around each of those boundaries changed its resistance by at most 2%. As a second code, SIESTA with TBtrans repeated 200 of our smaller ordered boundaries in PBEsol, on the same structures and by the same formula. Of those, 95 had a guest, and 183 were drawn at random. It gave no result on 2 more. Our DFT code's whole resistance differed from SIESTA's by a median 1.3%, and by at most 20%. In seven null tests, in which the guest was the host's own atom in a shaken supercell, the resistance came within 1.5% of the clean boundary's, and our margin for a real change is twice that. Without the refined run, what the guests add in the main method moved by a median 0.2% of the clean boundary's resistance, and by at most 3%, in 51 cells of 19 cases. A null test at copper's coherent twin was then 3.6% off, so without that run the margin is 7% at a boundary that reflects under a tenth.", "lab_check": "We found no usable measurement of what a known amount of an impurity adds to a boundary's resistance. On elemental metals' clean boundaries this method missed its lab check, as in earlier studies, since real polycrystals resisted up to several times as much.", "the_dilute_site": {"about": "In r²SCAN, PBEsol and RPBE, on r²SCAN's structures, scaled to each method's lattice, at a fixed length and at 0 K. A negative energy favours the boundary over the guest's lowest site in the bulk. In 20 tests, twice the area moved such an energy by about 0.04 eV on average (3 to 6% of the mean size), and by 0.2 eV at most. The lab check above isn't of these energies.", "sort": "in place of Cu", "distance_from_the_boundary's_plane_A": 1.21, "segregation_energy_eV": {"r²SCAN": -0.76, "PBEsol": -0.71, "RPBE": -0.65}}, "by_coverage": [{"guests_per_nm2": 1.24, "guests'_spacing_along_their_rows_and_between_those_A": [9.1, 8.8], "doubts": ["Some of these results are doubtful; see the notes after them."], "results": {"r²SCAN": {"specific_resistance_fOhm_m2": 0.249, "conductance_per_fOhm_m2": 0.8912, "perfect_crystal's_ballistic_conductance_per_fOhm_m2": 1.15, "percent_of_channels_reflected": 22.2, "program's_estimate_of_the_k_sum's_error_in_the_conductance_percent": 0.7}, "PBEsol": {"specific_resistance_fOhm_m2": 0.242, "conductance_per_fOhm_m2": 0.8986, "perfect_crystal's_ballistic_conductance_per_fOhm_m2": 1.15, "percent_of_channels_reflected": 21.8, "program's_estimate_of_the_k_sum's_error_in_the_conductance_percent": 0.7}, "LAK": {"specific_resistance_fOhm_m2": 0.259, "conductance_per_fOhm_m2": 0.8813, "perfect_crystal's_ballistic_conductance_per_fOhm_m2": 1.14, "percent_of_channels_reflected": 22.8, "program's_estimate_of_the_k_sum's_error_in_the_conductance_percent": 0.8}}, "clean_boundary's_specific_resistance_fOhm_m2": {"r²SCAN": 0.153, "PBEsol": 0.151, "LAK": 0.157}, "added_resistance_fOhm_m2": {"r²SCAN": 0.096, "PBEsol": 0.091, "LAK": 0.102}, "added_as_percent_of_the_clean": {"r²SCAN": 63, "PBEsol": 60, "LAK": 65}, "agreement": "All 3 methods with a value have it raise the resistance, by 60% to 65%.", "in_r²SCAN": {"guest's_neighbours_within_1.25_times_its_shortest_bonds_A": {"Cu": [2.23, 2.37, 2.37, 2.37, 2.39, 2.48, 2.48, 2.52, 2.77, 2.77]}, "widening_over_the_clean_boundary_A": 0.02, "grains'_slide_from_the_start_A": 0.01, "largest_change_in_a_distance_under_3.5_A_from_the_start_A": 0.02, "guest's_Bader_charge_e": -0.57}, "notes_on_the_results": {"doubts": ["In r²SCAN and PBEsol and LAK this cell or the clean one lacks the second, refined self-consistent run, so their difference is less sure."]}}, {"guests_per_nm2": 2.47, "guests'_spacing_along_their_rows_and_between_those_A": [6.7, 6.1], "doubts": ["Some of these results are doubtful; see the notes after them."], "results": {"r²SCAN": {"specific_resistance_fOhm_m2": 0.344, "conductance_per_fOhm_m2": 0.8212, "perfect_crystal's_ballistic_conductance_per_fOhm_m2": 1.14, "percent_of_channels_reflected": 28.2, "program's_estimate_of_the_k_sum's_error_in_the_conductance_percent": 0.6}, "PBEsol": {"specific_resistance_fOhm_m2": 0.327, "conductance_per_fOhm_m2": 0.8336, "perfect_crystal's_ballistic_conductance_per_fOhm_m2": 1.15, "percent_of_channels_reflected": 27.3, "program's_estimate_of_the_k_sum's_error_in_the_conductance_percent": 0.7}, "LAK": {"specific_resistance_fOhm_m2": 0.364, "conductance_per_fOhm_m2": 0.807, "perfect_crystal's_ballistic_conductance_per_fOhm_m2": 1.14, "percent_of_channels_reflected": 29.3, "program's_estimate_of_the_k_sum's_error_in_the_conductance_percent": 0.7}}, "clean_boundary's_specific_resistance_fOhm_m2": {"r²SCAN": 0.153, "PBEsol": 0.151, "LAK": 0.157}, "added_resistance_fOhm_m2": {"r²SCAN": 0.191, "PBEsol": 0.176, "LAK": 0.207}, "added_as_percent_of_the_clean": {"r²SCAN": 125, "PBEsol": 117, "LAK": 132}, "agreement": "All 3 methods with a value have it raise the resistance, by 117% to 132%.", "in_r²SCAN": {"guest's_neighbours_within_1.25_times_its_shortest_bonds_A": {"Cu": [2.24, 2.35, 2.35, 2.37, 2.4, 2.44, 2.5, 2.5, 2.84, 2.84]}, "widening_over_the_clean_boundary_A": -0.01, "grains'_slide_from_the_start_A": 0.08, "largest_change_in_a_distance_under_3.5_A_from_the_start_A": 0.11, "guest's_Bader_charge_e": -0.56}, "notes_on_the_results": {"doubts": ["In r²SCAN and PBEsol and LAK this cell or the clean one lacks the second, refined self-consistent run, so their difference is less sure."]}}, {"guests_per_nm2": 4.95, "guests'_spacing_along_their_rows_and_between_those_A": [3.6, 5.6], "doubts": ["Some of these results are doubtful; see the notes after them."], "results": {"r²SCAN": {"specific_resistance_fOhm_m2": 0.492, "conductance_per_fOhm_m2": 0.7317, "perfect_crystal's_ballistic_conductance_per_fOhm_m2": 1.14, "percent_of_channels_reflected": 36.0, "program's_estimate_of_the_k_sum's_error_in_the_conductance_percent": 0.5}, "PBEsol": {"specific_resistance_fOhm_m2": 0.462, "conductance_per_fOhm_m2": 0.7497, "perfect_crystal's_ballistic_conductance_per_fOhm_m2": 1.15, "percent_of_channels_reflected": 34.6, "program's_estimate_of_the_k_sum's_error_in_the_conductance_percent": 0.5}, "LAK": {"specific_resistance_fOhm_m2": 0.53, "conductance_per_fOhm_m2": 0.7108, "perfect_crystal's_ballistic_conductance_per_fOhm_m2": 1.14, "percent_of_channels_reflected": 37.7, "program's_estimate_of_the_k_sum's_error_in_the_conductance_percent": 0.5}}, "clean_boundary's_specific_resistance_fOhm_m2": {"r²SCAN": 0.153, "PBEsol": 0.151, "LAK": 0.157}, "added_resistance_fOhm_m2": {"r²SCAN": 0.34, "PBEsol": 0.311, "LAK": 0.373}, "added_as_percent_of_the_clean": {"r²SCAN": 222, "PBEsol": 206, "LAK": 238}, "agreement": "All 3 methods with a value have it raise the resistance, by 206% to 238%.", "in_r²SCAN": {"guest's_neighbours_within_1.25_times_its_shortest_bonds_A": {"Cu": [2.25, 2.33, 2.34, 2.34, 2.34, 2.38, 2.5, 2.5]}, "widening_over_the_clean_boundary_A": 0.05, "grains'_slide_from_the_start_A": 0.32, "largest_change_in_a_distance_under_3.5_A_from_the_start_A": 0.22, "guest's_Bader_charge_e": -0.54}, "notes_on_the_results": {"doubts": ["In r²SCAN and PBEsol and LAK this cell or the clean one lacks the second, refined self-consistent run, so their difference is less sure."]}}], "the_boundary": {"about": "In r²SCAN, for the clean boundary in the periodic bicrystal. A bond joins atoms within 3.05 Å. An atom is disturbed if its neighbours lie, as a root mean square, over a tenth of the shortest bond from their places in either grain.", "lattice_constants_A": [3.576, 3.576, 3.576], "energy_J_m2": 0.972, "excess_volume_A3_per_A2": 0.33, "repeat's_area_A2": 20.2, "the_boundary's_plane_is": "a mirror", "disturbed_atoms_per_nm2": 29.7, "net_bonds_missing_per_nm2": 14.8, "shortest_distances_A": {"bicrystal": {"Cu–Cu": 2.29}, "bulk": {"Cu–Cu": 2.53}}}, "structure_at_4.95_guests_per_nm2": {"guest's_place_among_the_atoms_between_counted_from_0": 13, "repeat_in_the_plane_A": [[3.5757, 0.0, 0.0], [0.0, 5.6536, 0.0]], "lower_crystal": {"fills_the_heights_below_A": 2.981, "vectors_A": [[-3.5757, 0.0, 0.0], [0.0, -5.6536, 0.0], [1.7878, -1.6961, 0.5654]], "atoms_A": [["Cu", 2.682, 4.805, 6.091]]}, "atoms_between_A": [["Cu", 0.894, 1.98, 3.261], ["Cu", 2.682, 0.281, 3.825], ["Cu", 0.894, 4.234, 4.39], ["Cu", 2.682, 2.538, 4.961], ["Cu", 0.894, 0.846, 5.516], ["Cu", 2.682, 4.8, 6.074], ["Cu", 0.894, 3.097, 6.656], ["Cu", 2.682, 1.393, 7.222], ["Cu", 0.894, 5.383, 7.778], ["Cu", 2.682, 3.704, 8.312], ["Cu", 0.894, 1.931, 8.97], ["Cu", 2.682, 0.299, 9.609], ["Cu", 0.894, 4.222, 10.001], ["P", 2.682, 2.512, 10.368], ["Cu", 2.682, 4.475, 11.615], ["Cu", 0.894, 0.561, 11.752], ["Cu", 2.682, 2.205, 12.601], ["Cu", 0.894, 3.957, 13.178], ["Cu", 2.682, 0.007, 13.706], ["Cu", 0.894, 1.656, 14.239], ["Cu", 2.682, 3.368, 14.829], ["Cu", 0.894, 5.068, 15.419], ["Cu", 2.682, 1.107, 15.969], ["Cu", 0.894, 2.795, 16.524], ["Cu", 2.682, 4.494, 17.1], ["Cu", 0.894, 0.538, 17.668], ["Cu", 2.682, 2.234, 18.224], ["Cu", 0.894, 3.925, 18.79], ["Cu", 2.682, 5.623, 19.361], ["Cu", 0.894, 1.667, 19.923]], "upper_crystal": {"fills_the_heights_above_A": 20.205, "vectors_A": [[3.5757, 0.0, 0.0], [0.0, 5.6536, 0.0], [-1.7878, 1.6961, 0.5654]], "atoms_A": [["Cu", 0.894, 0.533, 17.661]]}}, "run_times": ["r²SCAN relaxation between two leads, in our DFT code (54 atoms): 11 s on one H200.", "r²SCAN relaxation of a bicrystal and its third vector, in our DFT code, 2 runs (80 to 160 atoms): 91 to 192 s each on 32 vCPUs (AMD EPYC, Intel Xeon).", "r²SCAN relaxation of a bicrystal and its third vector, in our DFT code, 2 runs (80 to 160 atoms): 12 s each on one H200.", "r²SCAN relaxation between two leads, in our DFT code, 3 runs (54 to 216 atoms): 46 to 376 s each on 32 vCPUs (AMD EPYC).", "r²SCAN transmission in our DFT code, 4 runs (84 to 336 atoms): 52 to 281 s each on one H100.", "PBEsol transmission in our DFT code, 3 runs (84 to 336 atoms): 70 to 321 s each on one H100.", "LAK transmission in our DFT code, 3 runs (84 to 336 atoms): 70 to 357 s each on one H100.", "PBEsol transmission in our DFT code (84 atoms): 1,316 s on 32 vCPUs (Intel Xeon).", "LAK transmission in our DFT code (84 atoms): 3,727 s on 32 vCPUs (Intel Xeon).", "r²SCAN relaxation of a bicrystal and its third vector, in our DFT code, 2 runs (40 atoms): 17 to 98 s each on 16 vCPUs (AMD EPYC)."]}